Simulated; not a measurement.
{"fragment": "SiBrN(CH3)2", "formula": "SiC2H6NBr", "face": "tetragonal WSi₂(112)", "about": "Part of a network of reactions for the thermal atomic layer deposition of WSi2 on itself. The slab was cut from the crystal at rev-vdW-DF2's lattice (a = 3.226, c = 7.858 Å), and is 8.4 Å thick, with its lowest 57% of atoms held and Si outermost. In rev-vdW-DF2 it had the lowest surface energy of 19 endings of 9 low-index faces that aren't polar, each in its smallest cell, at chemical potentials midway between those of the film's equilibria with its two neighbouring solids. In rev-vdW-DF2's tests of this slab with Cl, CO and an adatom, a finer k-mesh than the energies' moved an energy of adsorption by up to 0.005 eV (0.3%), a wider cell (where the site was the same) by 0.04 eV (2.4%), and more held layers by 0.09 eV (5.5%), where the percentages are of those energies' mean size. Its outer atoms shift off their symmetric places, in patterns that lie within 0.02 eV a cell of one another. The film is taken to be this form of the crystal, though it may grow in another, or be amorphous.", "method": "Plane-wave PAW DFT. rev-vdW-DF2 made the structures and vibrations, from starts that learned potentials proposed, and r²SCAN+rVV10, optB88-vdW and RPBE are single points on those structures. optB88-vdW is close kin to rev-vdW-DF2, so their agreement shows little, and RPBE has no dispersion, so it binds large fragments too weakly. A star marks what is adsorbed. Each fragment is alone in its cell on a clean face, where a film that grows is crowded and rough. Energies are electronic, with no zero-point energy unless they say so. The slab is W24Si60, with its lowest 48 atoms held, in a cell of 1.24 nm² by 25 Å, with a dipole correction. Its k-mesh is 2×2 shifted for structures and 3×3 for energies, which are extrapolated from a Gaussian smearing of 0.2 eV. Each energy had a search for lower electronic states. rev-vdW-DF2's also tested for a magnet, and the other methods have spin only where it found one. Free molecules and solids were relaxed in rev-vdW-DF2 too, in cells and meshes of their own, and each method has one cutoff for them and the slab. Atoms count as bonded within 1.22 times the sum of their covalent radii plus 0.1 Å, and hollows of different stacking aren't told apart. Wavenumbers are with the slab held still, so by the reduced mass the stretch of a bond to one of its atoms is too low, by up to about half where that atom is much the lighter.", "search": "The learned potential PET-MAD relaxed 112 starts, which were made by docking it at random sites. It then tried 96 changes to the lowest. Another learned potential relaxed 144 more starts. DFT relaxed 5 of the proposed structures.", "known_errors": ["Against 9 binding energies of H, O and small molecules on Ru, Rh and Ir, derived from measurements, the mean absolute error was 0.33 eV (29% of the mean size) in rev-vdW-DF2, 0.49 (43%) in r²SCAN+rVV10, 0.33 (29%) in optB88-vdW and 0.29 (25%) in RPBE. In rev-vdW-DF2, all of them were too strong. RPBE's error is mostly that of NH₃ and two alkanes, which it binds too weakly or not at all. In rev-vdW-DF2, 7 differences between them of over 0.2 eV (0.61 on average) were 25% off, and 100% had the right sign. So rev-vdW-DF2 missed our pass mark (0.2 eV and 25%, with differences under 50% off and 85% right in sign). Trends between faces are barely tested. No measured case had a halogen, a precursor or a large ligand, or was on Mo or a compound.", "A random 75 early fragments were searched again, about three times as hard and from another seed. In rev-vdW-DF2 that found a state over 0.1 eV lower (3% of a mean formation energy) in 6 of them, by at most 0.8 eV. The larger ones among them had had about 50 to 65 starts on PET-MAD, where later ones have 112."], "first_starts_that_became_something_else_on_PET-MAD": {"SiN(CH3)2* + Br*": 3, "N(CH3)2* + Br* + Si*": 1}, "formation_energy_eV": {"reaction": "2 CH4(g) + NH3(g) + SiH4(g) + HBr(g) → SiBrN(CH3)2* + 5 H2(g)", "rev-vdW-DF2": -0.62, "r²SCAN+rVV10": -0.52, "optB88-vdW": -0.62, "RPBE": 1.1, "range": "1.72 eV, 241% of their mean size (0.10 eV without RPBE)", "signs": "differ, but only by RPBE's"}, "in_rev-vdW-DF2": {"bonded": "N to 1 Si; Si to 2 Si and 1 W", "bonds_to_the_slab_Å": {"N5–Si(s)": [1.97], "Si10–Si(s)": [2.3, 2.66], "Si10–W(s)": [2.45]}, "own_bonds_Å": {"C1–N5": 1.49, "N5–C6": 1.49, "N5–Si10": 1.88, "Si10–Br11": 2.27}, "bader_charge_e": -0.35, "bader_charges_e": {"C1": 0.28, "N5": -1.52, "C6": 0.28, "Si10": 1.07, "Br11": -0.66}, "work_function_eV": {"clean": 4.63, "with_it": 3.98}, "d_band_centre_of_the_bonded_atoms_when_clean_eV": -0.31, "largest_move_of_a_slab_atom_Å": 0.66, "wavenumbers_cm-1": "42 52 91 122 157 175 212 219 246 271 344 361 432 492 538 877 1001 1074 1100 1144 1206 1384 1410 1420 1428 1439 1446 2929 2936 3008 3009 3013 3028", "poses_and_their_eV_above_it_on_the_structures_mesh": [["N to 1 Si; Si to 2 Si and 1 W", 0.0], ["N to 1 Si; Si to 4 Si and 1 W", 0.02], ["N to 1 Si; Si to 3 Si and 1 W", 0.13], ["N to 1 Si; Si to 2 Si and 1 W", 0.19], ["Si to 1 Si and 1 W", 0.32]], "structure_Å": "C1 0.00 0.00 2.47; H2 0.77 -0.35 1.77; H3 0.21 1.05 2.74; H4 0.01 -0.63 3.38; N5 -1.33 -0.08 1.82; C6 -2.38 0.48 2.72; H7 -2.19 1.55 2.88; H8 -3.37 0.35 2.27; H9 -2.36 -0.05 3.69; Si10 -1.80 -1.72 1.04; Br11 -2.15 -3.09 2.82; Si(s) -1.40 0.70 0.02; W(s) -2.82 -1.33 -1.16; Si(s) -0.12 -2.30 -0.42"}, "run_times": ["a search for a fragment's poses with the learned potential PET-MAD (95 atoms): 830 s on 16 vCPUs (Intel Xeon).", "relaxations with a learned potential, and not DFT (95 atoms): 24 s on one shared H100.", "rev-vdW-DF2 relaxation of a slab, 6 runs (84 to 95 atoms): 26 to 279 s each on 16 vCPUs (AMD EPYC, Intel Xeon).", "rev-vdW-DF2 single point on a slab, with a search for lower electronic states, 4 runs (84 to 95 atoms): 16 to 358 s each on 16 vCPUs (AMD EPYC, Intel Xeon).", "r²SCAN+rVV10 single point on a slab, with a search for lower electronic states, 2 runs (84 to 95 atoms): 82 to 207 s each on 16 vCPUs (AMD EPYC, Intel Xeon).", "optB88-vdW single point on a slab, with a search for lower electronic states, 2 runs (84 to 95 atoms): 29 to 86 s each on 16 vCPUs (AMD EPYC, Intel Xeon).", "RPBE single point on a slab, with a search for lower electronic states, 2 runs (84 to 95 atoms): 19 to 43 s each on 16 vCPUs (AMD EPYC).", "rev-vdW-DF2 force constants of an adsorbate by finite differences in the DFT code, 2 runs (95 atoms): 582 to 1,584 s each on 16 vCPUs (Intel Xeon)."]}